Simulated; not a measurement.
{"formula": "KEuMnO3", "space_group": "Cmcm", "property": "Bader charges", "method": {"name": "r²SCAN+U (U = 1.7 eV on Mn), with Bader's analysis of the density", "program": "our DFT code", "known_error": "In our tests on over 100 crystals, our DFT code's and VASP's mean charges of an element differed by 0.01 e in the median, and by about 0.3 e at most, in perchlorates, where our DFT code's match a calculation with all the electrons."}, "notes": ["Sites are numbered by element in the order of the structure's list, and are given only where an element's atoms differ by 0.05 e or more.", "A Bader charge is not an oxidation state: in a salt it's usually smaller, and in an alloy it also counts how the atoms share the space.", "Our own script averages the atoms' charges, and gives any maximum of the density on a bond between two like atoms of a non-metal or metalloid to those atoms.", "The remaining notes are on the crystal's structure and ground state.", "r²SCAN puts Eu's filled 4f levels too high, which narrows the gap of a compound of divalent Eu or closes it, and its volume can be 5% too small. It also binds trivalent Eu too weakly, by about 0.6 eV for each Eu atom beyond its usual error, in our test against measurement.", "Beside the open 4f shell of trivalent Ce, Eu or Yb, the gap in r²SCAN+U usually opens at the 4f levels, and was 4 to 8 times too narrow in our tests on five oxides.", "r²SCAN+U can choose the wrong magnetic order, or give one to a crystal that really has none."], "caution": "The crystal's structure or ground state is in some doubt; see the notes after the results.", "structure": {"cell": {"a": 3.613, "b": 12.027, "c": 9.764}, "sites": [["K", "4c", 0, 0.2684, 0.25], ["Eu", "4a", 0, 0, 0], ["Mn", "4c", 0, 0.54, 0.25], ["O", "4c", 0, 0.9549, 0.25], ["O", "8f", 0, 0.3908, 0.5703]], "relaxed_in": "r²SCAN+U (U = 1.7 eV on Mn)", "starting_structure": "a calculated one from the Open Quantum Materials Database"}, "values": {"mean_charges_e": {"K": 0.85, "Eu": 1.92, "Mn": 1.37, "O": -1.38}, "charges_of_unlike_sites_e": {"O1": -1.42, "O2": -1.36}, "mean_basin_volumes_Å3": {"K": 21.8, "Eu": 16.6, "Mn": 11.5, "O": 18.8}}, "ground_state": {"method": "r²SCAN+U", "program": "our DFT code", "energy_above_hull_meV_per_atom": 137, "magnetic_order": "antiferromagnetic"}, "notes_on_the_results": {"notes": ["The remaining notes are on the crystal's structure and ground state.", "Its Eu has a moment of about 6 μB, which marks it as trivalent, or nearly so. The real trivalent ion has no moment in its ground state, since its orbital moment, which is left out here, cancels its spin. r²SCAN+U also puts its one empty majority-spin 4f level at or just above the Fermi level, which closes any real gap or makes it far too narrow.", "In its magnetic order, a distortion strains the crystal by up to 0.3% and shifts atoms by up to 0.03 Å, which is averaged out in the structure that is given."]}, "run_times": {"this_property": ["Our DFT code, r²SCAN+U single point with Bader charges (24 atoms, 90 k-points, spin-polarised): 27 s on 16 vCPUs (AMD EPYC)."]}}